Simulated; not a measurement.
{"property": "adsorption energy", "adsorbate": "Me2S", "adsorbate_name": "dimethyl sulfide", "adsorbate_formula": "C2H6S", "surface": "bare Cu(111)", "series": ["Adsorption of Me2S on the metals, nitrides and oxides that meet in selective deposition, changing the surface"], "definition": "The energy of the slab with one adsorbate, less those of the relaxed clean slab and the free adsorbate, so that a negative one means binding. It has no zero-point, thermal or spin–orbit term.", "method": "Plane-wave PAW DFT, with a dipole correction and Gaussian smearing of 0.2 eV, extrapolated to none. r²SCAN+rVV10 relaxed the slabs at a cutoff of 570 eV with a shifted 2×2 mesh, and their energies are single points with a shifted 4×4 mesh. rev-vdW-DF2 and vdW-DF2 each relaxed the lowest structure and its references again, with no search of its own (so a looser form may be lower in it) and with the slab scaled to its own lattice, at 510 eV (570 for vdW-DF2). The free adsorbate is in a box, at Γ with 0.01 eV of smearing, relaxed from a conformer that the learned potential OrbMol chose. The DFT code's cutoffs are the middle of a smooth edge, and its single points have its search for lower electronic states. The slab's runs have no spin.", "slab": "The slab was cut from the bulk crystal, with 4 atomic layers. The lowest 2 are held at the bulk's places. Its cell has 64 Cu, and one adsorbate on one side, which is 1.14 per nm².", "search": "The learned potential PET-MAD with D3 and another learned potential proposed poses from 240 starts and 48 further moves. DFT took a few steps in 3 trials, and went on to relax 3. The search was for the whole molecule, and didn't look for its reactions, whose products may lie much lower. Starts were put in contact, so a barrier may lie between the gas and a structure here.", "known_errors": "Against 16 measured energies of NH₃ and small organic molecules on Cu, Ag, Au and Pt, r²SCAN+rVV10 failed our check. It missed them by 0.22 eV on average (31% of their mean), always binding too strongly, and changes between like cases by 0.22 eV (42%). The other methods' errors in the energies were 11% in rev-vdW-DF2, 34% in vdW-DF2 and 55% in RPBE (4 cases). Against the RPA on its own structures, on Cu, Ru, Mo and TiN, r²SCAN+rVV10 bound molecules more strongly by 0.42 eV on average (44%, in 38 cases), and atoms and radicals by 0.45 eV (12%, in 17). rev-vdW-DF2 did so by 21% and 13%. In 70 random cases, two searches that were at least as thorough as this one differed by over 0.05 eV in five (by up to 1.2 eV, or about 50%), and in a sixth only one of them found a minimum with the molecule whole. So a lower structure is missed in a few per cent or more. In 25 cases, 1.3 to 2 times the area moved the energy by 0.02 eV on average (1%), and 0.19 at most. On ten metallic faces two more held layers moved CO's and O's energies by 0.06 eV on average (2%), and by 0.13 at most.", "adsorption_energy_eV": {"r²SCAN+rVV10": -1.08, "rev-vdW-DF2": -0.89, "vdW-DF2": -0.6}, "agreement": "The 3 functionals agree on the sign. They span 0.48 eV, or 44% of r²SCAN+rVV10's value.", "log10_of_the_desorption_rate_per_s": {"about": "Only an estimate, which takes the binding energy for the barrier. Its prefactor of 1e16 per second is assumed, and could be off by two or three powers of ten. Each 0.1 eV of error in the energy is about another, and r²SCAN+rVV10 mostly binds too strongly, so the true rate is probably higher, and may lie outside the range. A reaction may come first.", "150 °C": {"r²SCAN+rVV10": 3, "range_over_the_functionals": [3, 9]}, "300 °C": {"r²SCAN+rVV10": 7, "range_over_the_functionals": [7, 11]}}, "in_r²SCAN+rVV10": {"geometry": {"about": "A bond here is a distance within 0.4 Å of the sum of two covalent radii, or 0.3 Å with H.", "binding": "Its S is bonded to 1 Cu of the surface.", "bonds_to_the_surface": {"adsorbate S (which had bonds to 2 C) to surface Cu": {"ang": [2.3], "bond_index_ICOBI": [0.24]}}, "height_of_its_lowest_S_over_the_outermost_Cu_ang": 2.43, "angles_free_and_adsorbed_deg": {"at its bonded S": [[99.1], [98.7]]}, "largest_move_in_the_slab_but_for_H_ang": {"Cu": 0.14}, "shortest_distance_to_its_periodic_images_ang": 5.51}, "parts_of_the_energy_eV": {"straining_the_slab": 0.06, "straining_the_adsorbate": 0.01, "between_its_periodic_images_without_the_slab": 0.0, "joining_the_two_in_those_shapes": -1.15}, "rVV10's_term_within_the_whole_eV": -0.36, "bader_charges_e": {"net_on_the_adsorbate's_atoms": 0.09, "at_its_closest_bonds_before_and_after": {"adsorbate S (which had bonds to 2 C)": [0.02, 0.01], "surface Cu": [-0.03, 0.09]}}, "dipole_of_the_free_adsorbate_debye": 1.59, "work_function_clean_and_covered_eV": [4.93, 3.75], "d_band_centre_of_the_clean_site_from_the_fermi_level_eV": {"Cu": -2.6}, "other_relaxed_structures": [{"binding": "Its S is bonded to 2 Cu of the surface.", "closest_bonds": ["adsorbate S (which had bonds to 2 C) to surface Cu, 2.29 Å", "adsorbate S (which had bonds to 2 C) to surface Cu, 2.31 Å"], "energy_from_the_same_zero_eV": -1.01}], "structure": {"about": "In Å, from the slab's nearest atom, with z along the outward normal.", "cell_ang": [[10.07, 0.0, 0.0], [-5.035, 8.721, 0.0], [0.0, 0.0, 27.0]], "adsorbate": ["C -1.23 -0.94 2.98", "S 0.21 -0.11 2.29", "C -0.05 1.54 2.99", "H -2.15 -0.45 2.65", "H -1.22 -1.97 2.62", "H -1.15 -0.93 4.07", "H -0.02 1.47 4.08", "H -1.00 1.95 2.65", "H 0.76 2.17 2.63"], "nearest_atoms_of_the_slab": ["Cu 0.00 0.00 0.00", "Cu -1.27 -2.20 -0.17", "Cu -1.27 2.20 -0.17", "Cu 1.27 2.20 -0.17", "Cu -2.54 0.00 -0.16", "Cu 2.55 0.00 -0.16", "Cu 1.27 -2.20 -0.16", "Cu 0.00 4.36 -0.14", "Cu -3.78 -2.18 -0.14", "Cu 0.00 -4.37 -0.14", "Cu -2.51 -4.36 -0.14"]}}, "as_the_other_functionals_relaxed_it": {"rev-vdW-DF2": {"lattice_longer_by_percent": 1.3, "bond_from_its_S_to_Cu_ang": 2.34}, "vdW-DF2": {"lattice_longer_by_percent": 5.4, "bond_from_its_S_to_Cu_ang": 2.53}}, "orbital_levels_from_the_vacuum_eV": {"about": "An empty level within 1.2 eV of the vacuum is left out.", "r²SCAN+rVV10": {"free_adsorbate": {"highest_filled": -5.25}}}, "runs_below": "They are those on the slab with its adsorbate, and any that ran out of memory. The references' had like inputs, and are left out with their warnings. The first steps were stopped after six on purpose, which the DFT code can call a failure.", "run_times": ["relaxations with a learned potential, and not DFT (73 atoms): 17 s on one shared H100.", "search for poses with the learned potential PET-MAD-S 1.6.0 and D3 (73 atoms): 1,200 s on 16 vCPUs (AMD EPYC).", "r²SCAN+rVV10 first steps from several poses in the DFT code (73 atoms): 821 s on 8 vCPUs (AMD EPYC).", "r²SCAN+rVV10 relaxation, 2 runs (73 atoms): 65 to 84 s each on 8 vCPUs (AMD EPYC).", "r²SCAN+rVV10 single point, 4 runs (73 atoms): 313 to 808 s each on 16 vCPUs (AMD EPYC).", "rev-vdW-DF2 relaxation (73 atoms): 188 s on 8 vCPUs (AMD EPYC).", "rev-vdW-DF2 single point (73 atoms): 95 s on 16 vCPUs (AMD EPYC).", "vdW-DF2 relaxation (73 atoms): 652 s on 8 vCPUs (AMD EPYC).", "vdW-DF2 single point (73 atoms): 156 s on 16 vCPUs (Intel Xeon)."]}